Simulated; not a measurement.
{"formula": "ScAlO3", "space_group": "Pnma", "property": "barrier to an ion's migration", "of": {"ion": "O", "charge": -2, "mechanism": "vacancy", "path": "the easiest"}, "method": {"name": "r²SCAN in a supercell, on paths from nudged elastic bands in the learned potential PET-MAD", "program": "The DFT code, with UPET 0.3.1 and ASE 3.30 for the paths", "known_error": "For doubly charged ions in crystals without moments we have compared only four barriers with measurements, which plain r²SCAN missed by 0.1 to 0.3 eV, three of them too low."}, "notes": ["The barrier is the least energy, above the lowest form of one isolated vacancy, at which the hops that were found join into an endless path. The energy to make the vacancy, its binding to other defects, and zero-point motion are left out.", "The supercell has 80 atoms and repeats every 9.9 Å, with the crystal's lattice held. The vacancy is made by removing O²⁻, against a uniform background charge, so no polaron goes with it.", "The potential's own figures come from structures that the learned potential PET-MAD relaxed and DFT didn't. The potential was trained on r²SCAN, and has no notion of charge.", "The limiting hop is that of DFT's path, and needn't be the one that sets the potential's own barrier.", "An element's sites are numbered in the order in which the structure lists them.", "The search follows a limited number of forms and hops, and can miss a lower path.", "Fixed settings of the search for hops, unless a run says otherwise: BFGS relaxes the defect's forms to 0.015 eV/Å or for 150 steps, whichever comes first. Each hop is first relaxed halfway along, in up to 5 of the roomiest ways past the atoms in between. Only hops that may bear on a barrier, and a few more, get a band, by one of those ways. Another way gets one only if its middle lies below that band's top, so a lower way can be missed. A band starts with 5 to 9 images between its ends, and has springs of 1 eV/Å² and the improved tangent. FIRE moves it to 0.3 eV/Å or for 25 steps, and then, with its top image climbing and looser limits for the others, to 0.04 eV/Å or for 80 steps. A band that passes a resting place is split there. A top image that hasn't settled is then moved on its own, by BFGS. A hop is given up if its ends relax to other places, if over 0.12 eV/Å is left on its top image, or if an atom jumps over 2.2 Å between images. In a larger cell BFGS relaxes each form and saddle to 0.01 eV/Å or for 110 steps, with a saddle kept from moving along its band. Any band still running 120 minutes into the search is stopped, and so is any relaxation at 180 minutes.", "Fixed settings of DFT's correction of a hop: it takes up to 10 quasi-Newton steps, which start from the potential's force constants and move no atom over 0.2 Å. They end once the next is predicted to change the energy by under 0.02 eV, or 0.06 after the last that is allowed, and that change is added. A saddle whose first forces reach 0.15 eV/Å (rms) is also tested by a step off it, if any step is left.", "The remaining notes are on the crystal's structure and ground state.", "The gap in r²SCAN is typically 20 to 30% too narrow, by our tests."], "caution": "Some of these results are doubtful; see the notes after them.", "values": {"barrier_eV": 0.88, "path_crosses_the_crystal": "along a", "hops_calculated_in_DFT": [{"between": "O2 and O1", "length_Å": 2.63, "saddle_above_the_lowest_form_eV": 0.75}, {"between": "O2 and O2", "length_Å": 2.67, "direction": "in the ac plane", "saddle_above_the_lowest_form_eV": 0.88}, {"between": "O2 and O2", "length_Å": 2.68, "saddle_above_the_lowest_form_eV": 0.91}, {"between": "O2 and O1", "length_Å": 2.65, "saddle_above_the_lowest_form_eV": 0.96}], "energy_above_the_lowest_form_eV": {"O2": 0.0, "O1": 0.06}, "neighbours_of_the_moving_ion": {"at_the_limiting_saddle": "1 Al at 1.76 Å and 2 Sc at 2.00 to 2.32 Å", "nearest_other_atom_there": "O at 2.44 Å", "nearest_Al_there_had_they_not_moved": "1.57 Å", "nearest_Al_when_it_is_on_its_lattice_site": "2 at 1.89 Å"}, "by_the_learned_potential_alone": {"barrier_without_size_correction_eV": 1.09, "energies_along_the_limiting_hop_without_size_correction_eV": [0.0, 0.33, 0.81, 1.12, 0.8, 0.25, 0.01], "limiting_hop_bows_by_Å": 0.3}}, "structure": {"cell": {"a": 5.223, "b": 7.211, "c": 4.929}, "sites": [["Sc", "4c", 0.0695, 0.25, 0.4784], ["Al", "4a", 0, 0, 0], ["O", "4c", 0.4555, 0.25, 0.6208], ["O", "8d", 0.1947, 0.5617, 0.6915]], "relaxed_in": "r²SCAN", "starting_structure": "a measured one from the Crystallography Open Database"}, "ground_state": {"method": "r²SCAN", "program": "dft", "energy_above_hull_meV_per_atom": 15, "magnetic_order": "none"}, "notes_on_the_results": {"notes": ["As the potential relaxes it in this supercell, without DFT, the vacancy is lowest at O2. It is 0.07 eV higher at O1.", "The barrier isn't corrected for the strain between the defect and its periodic copies, which is often worth 0.1 eV. The potential's correction, from a cell of 320 atoms (14.4 Å), wasn't applied, since its energies shift there against each other by up to 0.18 eV, which is more than strain would explain, so the cell's size may matter more than usual. By a sum over point charges, the charge's interaction with its copies makes the barrier too high by about 0.5 eV divided by the static permittivity, which wasn't calculated.", "On the potential's vacancy and saddle, r²SCAN found forces of 0.10 eV/Å (rms). Relaxing them in r²SCAN moved atoms by up to 0.04 Å. That took 1 step for the vacancy and 1 step for the saddle.", "Of 14 candidate hops, the potential has a finished band for 9. With no correction for the cell's size, it has the limiting hop's top at 1.12 eV. The lowest hops that this calculation left to the potential are one from O2 to O2, of 2.72 Å along b, with its top at 1.34 eV; one from O2 to O1, of 2.75 Å, at 1.52 eV; one from O2 to O1, of 2.73 Å, at 1.69 eV. Those with no finished band include one from O2 to O1, of 3.22 Å, whose roughly relaxed middle lies at 3.89 eV.", "Joining hops into one network in all three directions takes 0.91 eV, by a calculation that rests partly on structures which only the potential relaxed.", "In the supercell the potential has 1.12 eV for the saddle that limits its own easiest path, and on the same structures, with no atom moved, a second potential, PET-OMat, has 1.17 eV."]}, "run_times": {"this_property": ["The learned potential PET-MAD, relaxations and nudged elastic bands for a vacancy's hops, then single points of the smaller cell in PET-OMat (79 atoms, at least 9 paths, minima and saddles relaxed again with 319 atoms): 6.5 min on 16 vCPUs (AMD EPYC).", "The learned potential PET-MAD, finite-difference Hessian to precondition DFT's steps, 6 runs (79 atoms): 87 s to 1.9 min each on 4 vCPUs (AMD EPYC), summing to 11 min.", "r²SCAN single point, 12 runs (79 atoms, 1 k-point, charged cell): 15 to 21 s each on 4 vCPUs (AMD EPYC), summing to 3.2 min.", "Together these used 2.7 vCPU-hours."]}}